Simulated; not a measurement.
{"formula": "CoS", "space_group": "P6_3/mmc", "property": "surface energy and work function", "of": {"face": "(1 0 -1 1)", "termination": "half a plane of Co, with S at 1.06 Å beneath it as cut"}, "method": {"name": "r²SCAN on a slab", "program": "dft"}, "notes": ["The cut leaves half of one plane on each side, and a face that ends in a whole plane can have very different values.", "The cut breaks 24.5 Co–S (2.35 to 2.38 Å) and 4.9 Co–Co (2.58 Å) bonds per nm², for the two new faces together.", "The slab is bare and stoichiometric. A learned potential (PET-OMat) chose its cut and starting positions, from which r²SCAN relaxed it, with its middle held.", "The remaining notes are on the crystal's structure and ground state.", "A real form can lie above another if it is made at high pressure or temperature. DFT can also misrank two forms, as r²SCAN puts rutile above anatase, and hcp Co above bcc.", "A non-collinear magnetic order, of which none was calculated, may be lower.", "Without a U, r²SCAN can turn an insulating sulfide or selenide with moments into a metal, as r²SCAN did GaV₄S₈ in our tests, though most such metals had no gap in HSE06 either.", "r²SCAN can give a metal moments that are too large, or that the real one lacks, and can choose the wrong order."], "caution": "Some of these results are doubtful; see the notes after them.", "values": {"surface_energy_J_per_m2": null, "work_function_eV": null}, "structure": {"cell": {"a": 3.419, "c": 5.168}, "sites": [["Co", "2a", 0, 0, 0], ["S", "2c", "1/3", "2/3", 0.25]], "relaxed_in": "r²SCAN", "starting_structure": "a calculated one from the Materials Project", "slab": {"atoms": 40, "thickness_A": 12.8, "surface_cell": {"a": 6.19, "b": 6.85, "gamma": 74.1}}}, "ground_state": {"method": "r²SCAN", "program": "dft", "energy_above_hull_meV_per_atom": 139, "magnetic_order": "antiferromagnetic"}, "notes_on_the_results": {"notes": ["The slab, or the cell that it's set against, may not have kept the crystal's state of spins and orbitals. So its figures are unreliable, and none is given as a value.", "The remaining notes are on the crystal's structure and ground state.", "The crystal lies 139 meV per atom above another structure of this formula, one from our own calculations in space group F-43m.", "In its magnetic order, a distortion strains the crystal by up to 0.2% and shifts atoms by up to 0.02 Å, which is averaged out in the structure that is given."], "on_the_method": {"known_error": "None applies, since it gives no value."}}, "run_times": {"this_property": ["The learned potential PET-OMat, first guess at the structure, which DFT may not use (8 atoms): 7 s on 4 vCPUs (Intel Xeon).", "The learned potential PET-OMat, screening and relaxations of candidate slabs, 3 runs (at most 96 atoms): from 47 s (1 face) to 3.5 min (13 faces) on 16 vCPUs, summing to 6.5 min.", "r²SCAN relaxation in a fixed cell, 3 runs (spin-polarised, cell with vacuum): from 81 s (16 atoms, 77 k-points, 6 steps) to 12 min (40 atoms, 36 k-points, 13 steps) on 16 vCPUs (Intel Xeon), summing to 20 min.", "r²SCAN single point, 6 runs (spin-polarised): from 13 s (8 atoms, 2,090 k-points) to 4.4 min (40 atoms, 72 k-points, cell with vacuum) on 16 vCPUs (Intel Xeon), summing to 8.9 min.", "Together these used 9.4 vCPU-hours.", "These runs were for 3 cuts of its faces together."]}}